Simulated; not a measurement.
{"formula": "Pd9Au2Bi", "space_group": "P4/mmm", "property": "Mössbauer parameters", "of": {"nucleus": "197Au"}, "method": {"name": "r²SCAN", "program": "dft", "known_error": "Those of linear gold(I) were 11 to 38% too small, and those of square-planar gold(III) up to 1.9 mm/s off, most of all where the measured one is near zero."}, "notes": ["Spin–orbit coupling is left out, which can move the gradients at and beside Au and Bi. In our tests it moved some heavy elements' by next to nothing, and Bi's in Bi₂Se₃ by over half."], "values": {"sites": {"Au": {"isomer_shift_mm_per_s": null, "quadrupole_splitting_mm_per_s": 0.09, "Vzz_1e21_V_per_m2": 0.87, "asymmetry": 0, "Vzz_axis": "along c"}}}, "structure": {"cell": {"a": 4.06, "c": 11.695}, "sites": [["Pd", "1a", 0, 0, 0], ["Pd", "2e", 0, 0.5, 0.5], ["Pd", "2g", 0, 0, 0.3359], ["Pd", "4i", 0, 0.5, 0.172], ["Au", "2h", 0.5, 0.5, 0.3382], ["Bi", "1c", 0.5, 0.5, 0]], "relaxed_in": "r²SCAN", "starting_structure": "a calculated one from the Alexandria database"}, "ground_state": {"method": "r²SCAN", "program": "dft", "energy_above_hull_meV_per_atom": 14, "magnetic_order": "none"}, "notes_on_the_results": {"notes": ["The parameters are for atoms at rest. Velocities are for the γ ray of 77.3 keV. The splitting has the sign of eQVzz, for the ground level's tabulated quadrupole moment Q of +547 mb (Stone, IAEA, INDC(NDS)-0833, 2021).", "At Au the isomer shift comes out as +1.01 mm/s.", "By Löwdin's projections in the DFT code, Au's d orbitals hold 9.71 electrons, and dxy + dx²−y² − (dxz + dyz)/2 − dz² is 0.00, with z along the axis of Vzz. These counts move charge from anions to cations, so they compare only between sites with like neighbours, and to about 0.03 electron. A positive imbalance makes Vzz more positive, but uneven p orbitals, which aren't counted, often outweigh it.", "The isomer shift is against a source in Pt, from the density at the nucleus by a straight line that is fitted to the measured shifts of 12 sites. It misses those by nearly a fifth of their range, so the shift isn't given as a value."]}, "run_times": {"this_property": ["r²SCAN single point with electric field gradients (12 atoms, 968 k-points): 81 s on 4 vCPUs (Intel Xeon).", "r²SCAN single point with electric field gradients on a coarser k-mesh as a check (12 atoms, 432 k-points): 30 s on 4 vCPUs (Intel Xeon).", "r²SCAN single point (12 atoms, 432 k-points): 29 s on 4 vCPUs (AMD EPYC).", "Together these used 9.3 vCPU-minutes."]}}